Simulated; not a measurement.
{"formula": "SrLaPt2", "space_group": "P4/mmm", "property": "relaxed structure and formation energy", "method": {"name": "r²SCAN", "program": "our DFT code", "known_error": "On alloys and other crystals with few anions or none in our tests, it missed measured formation enthalpies by 0.05 eV per atom and volumes by 1.5% on average. Its competing phases and elements may have used any of our builds. Put on one zero, their energies agreed within 0.13 meV per atom in nine of ten, but about one magnetic run in fifty ended in another state."}, "notes": ["A learned potential took the relaxation's first steps, and DFT finished it. No distortion of lower symmetry was looked for, except any that an order of spins or orbitals brings, so the crystal may be unstable against one.", "The values with spin–orbit coupling rest on a further run, with no atom moved. All the others leave it out. In our tests on six compounds, our DFT code and VASP differed by 0.01 eV per atom on average in the coupling's effect on the formation energy.", "The hull is built from a list of measured and predicted phases of these elements, in the same method. Most of those were relaxed by a learned potential and then loosely by DFT, which in a few left the potential's cell as it was.", "In our tests the cohesive energies of 22 transition metals missed by 0.4 eV per atom on average, and a compound carries its elements' errors in proportion.", "The states at the Fermi level are averaged over about 0.1 eV.", "The formation energy is relative to fcc Sr (ferromagnetic in r²SCAN, unlike the real metal; the moments lower that metal by about 8 meV per Sr atom), double hcp La and fcc Pt."], "values": {"formation_energy_eV_per_atom": -1.047, "energy_above_hull_meV_per_atom": 62, "cohesive_energy_eV_per_atom": 5.32, "band_gap_eV": 0.0, "states_at_fermi_level_per_eV_per_atom": 0.4, "unenhanced_sommerfeld_coefficient_mJ_per_K2_per_mol_of_atoms": 0.95, "density_g_per_cm3": 10.37, "volume_Å3_per_atom": 24.69, "magnetic_order": "none", "formation_energy_with_spin_orbit_eV_per_atom": -0.988, "band_gap_with_spin_orbit_eV": 0.0, "states_at_fermi_level_with_spin_orbit_per_eV_per_atom": 0.38, "dimensions_of_bonding": 3, "is_polar": false, "nearest_neighbours_Å": {"La–Pt": 3.07, "Sr–Pt": 3.3}, "neighbours": {"Sr": "8 Pt at 3.30 Å, 2 La at 3.67 Å and 4 Sr at 3.67 Å", "La": "8 Pt at 3.07 Å, 2 Sr at 3.67 Å and 4 La at 3.67 Å", "Pt": "4 La at 3.07 Å, 1 Pt at 3.26 Å and 4 Sr at 3.30 Å"}, "lowest_mixture_of_other_formulas": [{"formula": "LaPt", "space_group": "Cmcm", "share_of_atoms": 0.5, "formation_energy_eV_per_atom": -1.273, "structure_is_from": "the Materials Project"}, {"formula": "SrPt", "space_group": "P6_3/mmc", "share_of_atoms": 0.5, "formation_energy_eV_per_atom": -0.902, "structure_is_by_analogy": true}], "energy_above_that_mixture_meV_per_atom": 41}, "structure": {"cell": {"a": 3.67, "c": 7.334}, "sites": [["Sr", "1a", 0, 0, 0], ["La", "1b", 0, 0, 0.5], ["Pt", "2h", 0.5, 0.5, 0.2776]], "relaxed_in": "r²SCAN", "before_relaxation": {"source": "a guess, made by putting other elements into a known structure and scaling its cell", "space_group": "P4/mmm", "cell": {"a": 3.65, "c": 7.53}, "sites": [["Sr", "1a", 0, 0, 0], ["La", "1b", 0, 0, 0.5], ["Pt", "2h", 0.5, 0.5, 0.2889]]}}, "notes_on_the_results": {"notes": ["The crystal lies 62 meV per atom above another structure of this formula, one built by analogy with a form of SrLaGa₂, in space group P2_1/m. That structure has a formation energy of −1.109 eV per atom and 25.9 Å³ per atom, and is listed with 8 atoms in its primitive cell. On its own mesh of k-points, that structure's gap is zero in r²SCAN.", "No lower state came from starting with parallel or opposed spins."]}, "run_times": {"relaxation_and_ground_state": ["The learned potential PET-MAD, first guess at the structure, which DFT may not use (4 atoms): 12 s on 4 vCPUs (AMD EPYC).", "Our DFT code, r²SCAN single point, 12 runs: from 4 s (4 atoms, 100 k-points, spin-polarised) to 49 s (8 atoms, 196 k-points, spin-polarised, light settings) on 4 vCPUs, summing to 2.3 min.", "Our DFT code, r²SCAN relaxation (4 atoms, 384 k-points, 7 steps): 15 s on 4 vCPUs (Intel Xeon).", "Our DFT code, r²SCAN relaxation (4 atoms, 2,028 k-points, 7 steps): 11 s on 16 vCPUs (Intel Xeon).", "Our DFT code, r²SCAN single point with band energies (4 atoms, 432 k-points, bands at 205 k-points): 17 s on 4 vCPUs (Intel Xeon).", "Our DFT code, r²SCAN single point with density of states (4 atoms, 1,600 k-points): 19 s on 4 vCPUs (Intel Xeon).", "Our DFT code, r²SCAN+SOC single point with density of states (4 atoms, 1,600 k-points): 21 s on 16 vCPUs (Intel Xeon).", "Together these used 22 vCPU-minutes."]}}